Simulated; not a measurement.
{"formula": "Ba3Al", "space_group": "Pnma", "property": "electric field gradients and quadrupole couplings", "method": {"name": "r²SCAN", "program": "dft", "known_error": "In our tests on 74 crystals, none a known magnet or with a U, 83 quadrupole couplings lay typically 10% from the measured ones, but small ones can be far off, and in four salts with nearly degenerate d orbitals Fe's Mössbauer splittings were mostly 1.6 to 3 times too large."}, "notes": ["The gradients are for atoms at rest. Vzz is the tensor's principal value of largest size. A coupling is the size of eQVzz/h, for the isotope's tabulated quadrupole moment Q (Stone, IAEA, INDC(NDS)-0833, 2021). A site's number counts its element's sites in the structure's order.", "The gradients are those of the magnetic state, whose order, uneven filling of the orbitals or slight distortion can give a site a gradient or an asymmetry that the structure's symmetry forbids. Where it makes a site's atoms differ, the largest is given. An NQR line leaves out the hyperfine field of that order, which would split it."], "caution": "Some of these results are doubtful; see the notes after them.", "structure": {"cell": {"a": 8.956, "b": 11.66, "c": 7.856}, "sites": [["Ba", "4c", 0.0316, 0.25, 0.1252], ["Ba", "8d", 0.1718, 0.0645, 0.6778], ["Al", "4c", 0.3914, 0.25, 0.9531]], "relaxed_in": "r²SCAN", "starting_structure": "a calculated one from the Alexandria database"}, "values": {"sites": {"Ba1": {"Vzz_1e21_V_per_m2": 7.77, "asymmetry": 0.95, "isotope": "137Ba", "quadrupole_coupling_size_MHz": 44.3, "highest_NQR_line_MHz": 25.3}, "Ba2": {"Vzz_1e21_V_per_m2": 7.13, "asymmetry": 0.71, "isotope": "137Ba", "quadrupole_coupling_size_MHz": 40.7, "highest_NQR_line_MHz": 22.0}, "Al": {"Vzz_1e21_V_per_m2": 0.99, "asymmetry": 0.74, "Vzz_axis": "at 53° to its shortest bond (to Ba)", "isotope": "27Al", "quadrupole_coupling_size_MHz": 3.52, "highest_NQR_line_MHz": 0.973}}}, "ground_state": {"method": "r²SCAN", "program": "dft", "energy_above_hull_meV_per_atom": 50, "magnetic_order": "ferromagnetic"}, "notes_on_the_results": {"notes": ["By Löwdin's projections, Al's p orbital along the axis of Vzz holds 0.74 electrons, and the two across it 0.86 each on average. These counts move charge from anions to cations, so they compare only between sites with like neighbours, and to about 0.03 electron. In our tests an imbalance of under 0.2 electron followed the gradient poorly.", "At Ba1 and Ba2, a coarser mesh of k-points may change the gradient by up to a quarter, or by 0.04 × 10²¹ V/m² where it is small.", "Where the asymmetry is near 1, Vzz's sign and axis say little.", "The remaining notes are on the crystal's structure and ground state.", "DFT often gives a metal weak moments that the real one lacks, so this one's may not be real."]}, "run_times": {"this_property": ["r²SCAN single point with electric field gradients, 2 runs (16 atoms, spin-polarised): 1.9 min (120 k-points) and 16 min (240 k-points) on 16 vCPUs (Intel Xeon).", "r²SCAN single point (16 atoms, 120 k-points, spin-polarised): 2.5 min on 16 vCPUs (Intel Xeon).", "Together these used 5.4 vCPU-hours."]}}